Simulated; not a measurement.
{"formula": "Ti2Co2PdAl5", "space_group": "P4/mbm", "property": "relaxed structure and formation energy", "method": {"name": "r²SCAN", "program": "dft", "known_error": "On alloys and other crystals with few anions or none in our tests, it missed measured formation enthalpies by 0.05 eV per atom and volumes by 1.5% on average. Its competing phases and elements may have used any of our builds. Put on one zero, their energies agreed within 0.13 meV per atom in nine of ten, but about one magnetic run in fifty ended in another state."}, "notes": ["A learned potential took the relaxation's first steps, and DFT finished it. No distortion of lower symmetry was looked for, except any that an order of spins or orbitals brings, so the crystal may be unstable against one.", "The hull is built from a list of measured and predicted phases of these elements, in the same method. Most of those were relaxed by a learned potential and then loosely by DFT, which in a few left the potential's cell as it was.", "In our tests the cohesive energies of 22 transition metals missed by 0.4 eV per atom on average, and a compound carries its elements' errors in proportion.", "The states at the Fermi level are averaged over about 0.1 eV.", "A label such as Al1 counts that element's sites, in the structure's order.", "Our list of phases has no other structure of this formula, so none was compared.", "r²SCAN puts the magnetic metals Cr, Fe and Co too low in energy beside many of their compounds, so one that has been made can seem unstable, most of all where that element is among its competing phases. In our tests, the formation energies of CoSb, Co₂P, Zr₂Co, HfCo₂, FeGe, FeSi and Cr₃Si lay about 0.1 to 0.2 eV per atom above measured ones, but those of Pt's alloys with Cr or Fe (CrPt₃, FePt, FePt₃ and Fe₃Pt) lay about as far below."], "structure": {"cell": {"a": 8.56, "c": 3.88}, "sites": [["Ti", "4g", 0.1727, 0.6727, 0], ["Co", "4g", 0.3835, 0.8835, 0], ["Pd", "2a", 0, 0, 0], ["Al", "2c", 0, 0.5, 0.5], ["Al", "8j", 0.0731, 0.2072, 0.5]], "relaxed_in": "r²SCAN", "before_relaxation": {"source": "a calculated one from the Alexandria database", "space_group": "P4/mbm", "cell": {"a": 8.63, "c": 3.893}, "sites": [["Ti", "4g", 0.1737, 0.6737, 0], ["Co", "4g", 0.3828, 0.8828, 0], ["Pd", "2a", 0, 0, 0], ["Al", "2c", 0, 0.5, 0.5], ["Al", "8j", 0.0728, 0.2071, 0.5]]}}, "values": {"formation_energy_eV_per_atom": -0.501, "energy_above_hull_meV_per_atom": 106, "cohesive_energy_eV_per_atom": 4.59, "band_gap_eV": 0.0, "states_at_fermi_level_per_eV_per_atom": 0.32, "unenhanced_sommerfeld_coefficient_mJ_per_K2_per_mol_of_atoms": 0.76, "density_g_per_cm3": 5.31, "volume_Å3_per_atom": 14.21, "magnetic_order": "none", "dimensions_of_bonding": 3, "is_polar": false, "nearest_neighbours_Å": {"Co–Al": 2.4, "Ti–Co": 2.52, "Pd–Al": 2.7}, "neighbours": {"Ti": "3 Co (2 at 2.52 and 1 at 2.55 Å), 10 Al (2 at 2.85, 4 at 2.93 and 4 at 3.04 Å) and 2 Pd at 3.17 Å", "Co": "6 Al (2 at 2.40 and 4 at 2.49 Å), 3 Ti (2 at 2.52 and 1 at 2.55 Å) and 1 Co at 2.82 Å", "Pd": "8 Al at 2.70 Å and 4 Ti at 3.17 Å", "Al1": "4 Co at 2.40 Å, 4 Al at 2.58 Å and 4 Ti at 2.85 Å", "Al2": "2 Co at 2.49 Å, 4 Al (1 at 2.58 and 3 at 2.66 Å), 2 Pd at 2.70 Å and 4 Ti (2 at 2.93 and 2 at 3.04 Å)"}, "shortest_distances_of_other_pairs_Å": {"Co–Pd": 3.43, "Ti–Ti": 3.88, "Pd–Pd": 3.88}, "lowest_mixture_of_other_formulas": [{"formula": "TiAl2", "space_group": "I4_1/amd", "share_of_atoms": 0.4, "formation_energy_eV_per_atom": -0.471, "structure_is_from": "the Materials Project"}, {"formula": "Co2TiAl", "space_group": "Fm-3m", "share_of_atoms": 0.267, "formation_energy_eV_per_atom": -0.604, "structure_is_from": "the Materials Project"}, {"formula": "PdAl", "space_group": "P2_13", "share_of_atoms": 0.2, "formation_energy_eV_per_atom": -0.926, "structure_is_from": "the Materials Project"}, {"formula": "CoAl", "space_group": "Pm-3m", "share_of_atoms": 0.133, "formation_energy_eV_per_atom": -0.537, "structure_is_from": "the Materials Project"}], "energy_above_that_mixture_meV_per_atom": 106}, "notes_on_the_results": {"notes": ["The formation energy is relative to ω-Ti (lower in r²SCAN than its usual form), ferromagnetic fcc Co (lower in r²SCAN than its usual form), fcc Pd (ferromagnetic in r²SCAN, unlike the real metal; the moments lower that metal by about 10 meV per Pd atom) and fcc Al.", "No lower state came from starting with parallel or opposed spins."]}, "run_times": {"relaxation_and_ground_state": ["The learned potential PET-OMat, first guess at the structure, which DFT may not use (20 atoms): 12 s on 4 vCPUs (AMD EPYC).", "r²SCAN single point, 5 runs (20 atoms): from 14 s (108 k-points, light settings) to 33 s (108 k-points, spin-polarised, light settings) on 4 vCPUs (Intel Xeon), summing to 2.1 min.", "r²SCAN single point, 6 runs: from 11 s (20 atoms, 288 k-points) to 24 s (20 atoms, 108 k-points, spin-polarised, light settings) on 16 vCPUs, summing to 1.8 min.", "r²SCAN relaxation (20 atoms, 126 k-points, 5 steps): 17 s on 16 vCPUs (Intel Xeon).", "r²SCAN single point with band energies (20 atoms, 160 k-points, bands at 103 k-points): 21 s on 16 vCPUs (Intel Xeon).", "Together these used 47 vCPU-minutes."]}}